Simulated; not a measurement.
{"material": "amorphous Co₆₄B₂₇P₉", "nominal_atomic_percent": {"B": 27.0, "Co": 64.0, "P": 9.0}, "how_its_cells_were_made": "The learned potential PET-OMat-S 1.0 cooled 4 melts of about 100 atoms (starting temperature 2300 to 2400 K) at 63 to 67 K/ps, with its pressure corrected to DFT's, to 45% of their starting temperature, and then to 300 K in a few ps. VASP, in r²SCAN at one k-point, with collinear spin from a ferromagnetic start, then relaxed each glass's atoms and volume at 0 K. So fast a quench leaves more disorder than a real glass has, and the composition may really crystallise or unmix.", "cell": "Number 2 of 4. One cell's values scatter about the glass's.", "atoms_in_the_cell": {"B": 27, "Co": 64, "P": 9}, "structure": {"method": "A learned potential's quench, relaxed in r²SCAN by VASP.", "cubic_cell_side_angstrom": 9.783, "positions_angstrom": {"B": [[3.75, 3.42, 8.87], [3.13, 1.94, 5.09], [6.96, 3.33, 1.98], [8.68, 2.49, 2.09], [3.9, 5.44, 0.09], [5.57, 1.01, 3.64], [0.9, 4.13, 7.3], [4.49, 0.51, 7.67], [0.76, 0.28, 2.11], [4.74, 8.59, 7.33], [3.16, 1.84, 1.84], [3.1, 5.09, 4.18], [4.59, 4.23, 3.61], [6.32, 7.9, 8.24], [5.57, 3.17, 6.39], [1.67, 1.49, 4.02], [8.52, 0.54, 6.52], [0.41, 7.42, 3.38], [3.95, 8.51, 0.59], [1.5, 7.17, 6.15], [2.21, 7.1, 7.88], [9.05, 2.06, 5.37], [5.54, 7.03, 2.99], [2.73, 3.95, 7.28], [1.44, 4.62, 4.26], [3.25, 8.52, 4.49], [8.13, 6.3, 6.28]], "Co": [[2.58, 7.04, 0.57], [6.58, 8.64, 2.36], [3.98, 3.77, 5.43], [9.71, 2.09, 7.31], [2.7, 3.2, 3.38], [6.41, 9.73, 6.94], [7.33, 2.31, 6.56], [9.52, 6.31, 0.09], [9.48, 1.28, 3.49], [7.45, 2.59, 0.21], [8.52, 6.69, 2.37], [2.08, 5.31, 6.07], [0.63, 0.54, 5.61], [0.58, 8.17, 1.49], [6.28, 5.11, 2.56], [5.58, 4.38, 0.21], [5.3, 8.75, 4.58], [7.04, 1.44, 2.46], [0.94, 8.63, 7.37], [7.5, 8.1, 0.09], [0.09, 6.19, 7.33], [1.05, 5.68, 2.39], [8.72, 4.37, 1.54], [8.83, 0.48, 1.17], [4.7, 4.68, 7.61], [3.54, 0.67, 3.65], [9.67, 3.57, 3.69], [9.17, 4.17, 8.67], [4.98, 2.84, 2.16], [2.24, 5.27, 8.66], [6.64, 4.86, 5.99], [4.34, 6.9, 8.5], [8.17, 0.52, 8.56], [8.25, 8.15, 7.37], [3.78, 5.55, 2.27], [3.21, 9.76, 6.08], [3.61, 1.45, 9.61], [9.63, 7.99, 5.33], [5.31, 9.23, 9.22], [1.46, 9.17, 3.69], [0.99, 0.38, 9.48], [8.7, 8.9, 3.3], [1.48, 2.96, 5.57], [7.26, 6.01, 8.22], [7.15, 6.78, 4.29], [1.67, 2.85, 8.81], [4.72, 6.2, 4.57], [3.47, 2.19, 7.18], [6.01, 7.18, 6.43], [4.86, 0.4, 1.72], [5.32, 6.94, 0.92], [7.36, 0.82, 4.7], [2.15, 6.88, 4.24], [3.01, 3.74, 0.89], [5.08, 1.41, 5.58], [2.55, 9.74, 1.39], [6.2, 3.14, 4.24], [5.61, 2.09, 8.34], [3.82, 8.06, 2.62], [9.01, 4.08, 6.1], [9.67, 5.83, 4.69], [0.98, 2.28, 1.54], [3.0, 8.95, 8.57], [3.53, 7.41, 6.24]], "P": [[7.32, 5.91, 0.64], [7.86, 4.68, 4.02], [7.5, 8.61, 5.33], [7.0, 3.84, 8.15], [9.45, 2.13, 9.49], [0.98, 4.51, 0.56], [6.69, 0.57, 0.51], [9.55, 8.39, 9.18], [1.79, 0.89, 7.51]]}}, "density": {"method": "The volume that VASP's r²SCAN gave after the learned potential's quench.", "known_error": "Against 31 measured amorphous metals it was 3% high on average, and its root-mean-square error in a change was 9%.", "g_per_cm3": 7.7}}